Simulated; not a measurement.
{"material": "amorphous SiO₂/largely crystalline HfO₂ with an oxide layer of 50% Rb and 50% Sr, at 10.9×10¹⁴ cations/cm²", "family": "thinner and thicker dipole layers between amorphous silica and largely crystalline hafnia", "design": {"dopant": "Rb", "codopant": "Sr", "share": 50, "cations": 12}, "added_cations_1e14_per_cm2": {"Rb": 5.44, "Sr": 5.44}, "method": "Learned potentials made this structure. NEP89 quenched the two films, and PET-MAD relaxed them, and then, with every mass set to 25 u, melted the middle of the stack at 5000 K, held it at 3200 K for 4.5 ps, cooled it to 1400 K in 9 ps and then to 100 K, and relaxed it. r²SCAN at 500 eV (PAW, Γ point, dipole correction) then relaxed it for up to 12 steps, towards 0.12 eV/Å. Atoms tagged 0 stayed where the potentials put them, and those tagged 2 moved as one body. The undoped stacks' and crystalline oxides' values were calculated beforehand in the DFT code, with the same PAW files. A threshold shift is the vacuum step of a blank, which is the same stack with a layer of HfO₂, less this stack's. The blank's layer has as many cations as this one. What HSE06 adds to the blank is taken from a blank with eight. No cell was tested for whether bonds still join the silica to the hafnia.", "check_against_measurements": "At this dose the method failed its check. With La, Al and Y, mean shifts from the blank were 0.37 V off, where predicting no shift gives 0.29, though the three came out in the measured order. From the stack with no layer, which wasn't the check's zero, they were 0.20 V off. The measured values were interpolated or scaled from other doses, and the other elements and quantities are unchecked at this one. No measured shift was compared for Rb. Measured with Sr alone, in other stacks: the most negative of five caps of unknown dose (Kirsch et al., Applied Physics Letters, 2008), whose shifts were 0.25 to 0.6 V in size (Sivasubramani et al., VLSI Symposium 2007).", "limits": "There is no silicon channel, gate metal or fixed charge, and the layer was put at the interface by hand. The potentials have no explicit long-range electrostatics. PET-MAD's energies favour large dipoles more than r²SCAN's do, so it probably exaggerates differences between layers. The slab's free faces can set its gap. The melt's height is fixed by an assumed volume for each oxide, which the added thickness mostly repeats.", "note": "This is one small glass. Its step scatters from glass to glass by 0.6 to 1.2 V, depending on the layer, so only the mean of many is a prediction. A state's shares are as the DFT code divides it among the atoms, and another division would give other shares.", "zero_of_the_shifts": "The blank only adds HfO₂ to HfO₂, which should shift nothing, yet its vacuum step lies 0.41 ± 0.05 V from that of the stack with no layer, for an unknown cause. So the zero of these shifts is unsure by about that much, and those from the blank were mostly more negative than the measured ones.", "threshold_shift_of_all_cells_V": {"mean": -2.36, "standard_error": 0.113, "cells": 120, "mean_from_the_stack_with_no_layer": -1.944}, "r2SCAN": {"vacuum_step_hafnia_less_silica_eV": 0.515, "slab_gap_eV": 0.559, "highest_filled_state_shares": {"Si": 0.1, "O": 0.46, "Hf": 0.0, "Sr": 0.11, "Rb": 0.32}, "lowest_empty_state_shares": {"Si": 0.23, "O": 0.57, "Hf": 0.0, "Sr": 0.07, "Rb": 0.13}, "threshold_shift_V": -2.239, "largest_force_left_eV_per_angstrom": 0.322, "dopants": {"Rb": {"effective_coordination_number": 5.36, "oxygen_bond_angstrom": 2.963, "share_of_its_oxygens_on_Si": 0.78, "share_of_its_oxygens_on_Hf": 0.17}, "Sr": {"effective_coordination_number": 4.66, "oxygen_bond_angstrom": 2.466, "share_of_its_oxygens_on_Si": 0.24, "share_of_its_oxygens_on_Hf": 0.71}}, "Si_O_Si_bridges": 45, "oxygens_on_one_Si": 6, "O_O_bonds": 1}, "structure_from_the_learned_potentials": {"cell_angstrom": [10.5, 10.5, 31.0], "elements": "Si Si O O Si O O Si O Si Si Si O O O O Si Si O O O O Si O O O O O Si O Si O O O O O Si O Si O Si O O O O O O O O O Si O Si Si Si Si O Si O O O O O Si Si O O O O O O Si O O O O O O Hf O O O O O Hf O O Hf O Hf O O Hf O O O Hf Hf O Hf Hf O O Hf O O O O Hf Hf O Hf Hf Hf O O O O Hf O O O O O O O Hf O Hf Hf O O Hf O O O O Hf Hf Hf O Hf O O Sr O Rb Sr O O Sr Sr O Rb Sr O O Rb O O Rb O Rb Sr Rb", "tags": "100111101110010111010010101001011010100111000111111010001110000100111010112212212112222221111121121222211212222121211112221111112122212121211122111111111111111111111", "positions_angstrom": [[8.085, 2.469, 11.439], [10.06, 7.42, 6.52], [2.42, 7.739, 7.658], [3.568, 8.142, 10.004], [7.986, 9.593, 15.219], [0.631, 3.372, 9.79], [6.255, 5.92, 10.248], [6.4, 3.985, 7.066], [3.506, 10.43, 15.727], [1.619, 0.983, 12.284], [6.637, 0.349, 12.845], [7.18, 6.887, 6.213], [9.618, 8.591, 7.571], [2.729, 0.715, 13.384], [2.889, 2.609, 8.582], [0.597, 9.402, 10.011], [0.358, 3.469, 11.384], [7.547, 5.017, 9.726], [6.654, 5.325, 6.123], [0.207, 5.039, 11.824], [2.307, 5.9, 5.862], [6.117, 7.909, 5.483], [5.017, 5.339, 11.223], [0.992, 3.598, 7.056], [4.235, 4.3, 10.191], [8.722, 7.001, 5.654], [9.941, 7.705, 11.64], [6.251, 1.048, 8.63], [8.091, 9.01, 7.936], [5.474, 4.802, 12.621], [3.432, 8.661, 8.508], [2.148, 0.768, 10.759], [0.408, 10.359, 12.454], [0.709, 1.144, 8.504], [7.493, 3.812, 10.817], [4.889, 4.062, 7.635], [10.302, 6.293, 10.821], [2.571, 5.163, 8.336], [4.986, 8.916, 6.108], [1.283, 6.612, 10.189], [1.531, 0.086, 9.399], [9.204, 8.527, 15.436], [0.806, 8.001, 5.615], [0.138, 6.085, 7.28], [6.625, 2.439, 6.485], [5.253, 0.468, 13.685], [6.238, 10.474, 11.252], [7.171, 1.911, 12.659], [9.546, 2.766, 11.992], [8.974, 5.848, 9.981], [2.601, 7.255, 10.924], [2.778, 10.134, 8.501], [0.512, 8.963, 11.582], [1.266, 2.675, 8.391], [3.678, 4.028, 8.702], [6.469, 0.862, 7.005], [3.683, 6.3, 11.643], [3.896, 0.954, 14.581], [8.23, 1.348, 10.295], [7.447, 4.266, 8.265], [7.717, 10.283, 6.949], [4.834, 8.659, 7.714], [3.55, 8.438, 5.421], [7.068, 0.309, 9.869], [1.484, 5.181, 7.111], [7.299, 7.582, 7.699], [1.438, 2.638, 12.314], [7.788, 9.432, 9.458], [7.734, 9.863, 13.447], [5.354, 0.035, 6.08], [1.937, 8.26, 12.05], [2.321, 7.546, 6.043], [5.212, 5.663, 20.435], [7.864, 2.553, 19.881], [3.598, 4.285, 25.528], [6.044, 7.779, 25.576], [7.746, 0.824, 21.917], [6.363, 6.027, 23.763], [7.48, 0.779, 24.043], [7.712, 7.72, 21.908], [3.643, 6.024, 23.567], [10.288, 6.305, 19.513], [2.326, 7.792, 21.898], [8.897, 9.527, 23.567], [7.481, 4.278, 24.049], [8.851, 7.78, 25.524], [3.597, 0.78, 25.518], [2.232, 7.776, 24.045], [6.039, 0.775, 25.568], [0.707, 4.448, 19.061], [4.84, 0.5, 21.263], [10.214, 7.802, 21.598], [9.015, 9.536, 21.367], [0.642, 0.818, 17.757], [8.845, 0.781, 25.52], [9.829, 4.34, 17.617], [1.074, 7.83, 20.039], [10.145, 6.027, 25.152], [10.325, 4.407, 21.313], [2.232, 4.278, 24.05], [4.897, 9.525, 25.147], [6.362, 2.529, 23.761], [1.117, 9.528, 23.765], [6.605, 4.287, 19.854], [5.961, 4.244, 17.998], [6.042, 4.274, 25.579], [0.03, 2.584, 19.654], [8.891, 2.532, 23.567], [4.894, 6.026, 25.155], [2.229, 0.779, 24.048], [3.642, 2.535, 23.569], [9.132, 6.034, 21.413], [7.484, 7.777, 24.049], [3.581, 2.357, 21.412], [1.113, 6.027, 23.758], [10.185, 0.767, 21.346], [7.765, 6.053, 19.804], [10.24, 9.394, 19.617], [9.262, 2.646, 21.412], [8.849, 4.285, 25.525], [3.645, 9.525, 23.563], [1.112, 2.528, 23.758], [2.357, 0.754, 21.965], [4.771, 8.002, 21.265], [2.844, 4.221, 21.855], [2.388, 9.498, 19.788], [1.025, 0.728, 19.696], [5.83, 7.578, 18.373], [10.144, 9.526, 25.154], [3.57, 6.104, 21.477], [0.794, 7.775, 25.575], [0.788, 0.779, 25.577], [4.894, 2.528, 25.154], [5.29, 2.845, 20.457], [0.792, 4.275, 25.575], [7.76, 4.304, 21.853], [3.601, 7.778, 25.517], [3.488, 9.551, 21.488], [10.143, 2.528, 25.152], [6.419, 7.617, 20.227], [6.044, 0.991, 18.331], [6.484, 0.974, 20.257], [6.368, 9.526, 23.755], [8.891, 6.029, 23.567], [5.2, 9.538, 17.331], [7.336, 9.525, 20.051], [4.167, 8.211, 14.206], [8.901, 6.625, 17.614], [6.57, 8.875, 15.522], [8.287, 0.57, 15.791], [4.145, 2.524, 17.877], [0.873, 9.424, 16.417], [2.55, 7.751, 16.913], [3.01, 4.734, 13.965], [3.916, 6.025, 18.078], [2.358, 6.133, 19.911], [4.003, 2.474, 15.025], [4.456, 2.038, 11.362], [2.696, 1.946, 19.691], [1.29, 7.501, 17.752], [6.696, 3.176, 15.209], [2.271, 4.194, 17.84], [7.661, 7.048, 13.213], [8.879, 1.88, 17.789], [0.992, 2.812, 15.898]]}, "structure_after_r2SCAN": {"cell_angstrom": [10.5, 10.5, 31.0], "elements": "Si Si O O Si O O Si O Si Si Si O O O O Si Si O O O O Si O O O O O Si O Si O O O O O Si O Si O Si O O O O O O O O O Si O Si Si Si Si O Si O O O O O Si Si O O O O O O Si O O O O O O Hf O O O O O Hf O O Hf O Hf O O Hf O O O Hf Hf O Hf Hf O O Hf O O O O Hf Hf O Hf Hf Hf O O O O Hf O O O O O O O Hf O Hf Hf O O Hf O O O O Hf Hf Hf O Hf O O Sr O Rb Sr O O Sr Sr O Rb Sr O O Rb O O Rb O Rb Sr Rb", "tags": "100111101110010111010010101001011010100111000111111010001110000100111010112212212112222221111121121222211212222121211112221111112122212121211122111111111111111111111", "positions_angstrom": [[8.108, 2.44, 11.466], [10.06, 7.42, 6.52], [2.42, 7.739, 7.658], [3.549, 8.097, 9.982], [8.242, 9.452, 14.891], [0.655, 3.363, 9.798], [6.239, 5.876, 10.227], [6.4, 3.985, 7.066], [3.647, 9.717, 15.547], [1.62, 0.915, 12.3], [6.621, 0.302, 12.787], [7.18, 6.887, 6.213], [9.618, 8.591, 7.571], [2.711, 0.556, 13.401], [2.889, 2.609, 8.582], [0.597, 9.393, 9.996], [0.395, 3.438, 11.415], [7.552, 4.996, 9.747], [6.654, 5.325, 6.123], [0.155, 5.009, 11.821], [2.307, 5.9, 5.862], [6.117, 7.909, 5.483], [5.001, 5.303, 11.212], [0.992, 3.598, 7.056], [4.244, 4.248, 10.176], [8.722, 7.001, 5.654], [9.912, 7.68, 11.59], [6.251, 1.048, 8.63], [8.091, 9.01, 7.936], [5.43, 4.712, 12.593], [3.432, 8.661, 8.508], [2.191, 0.74, 10.772], [0.364, 10.355, 12.405], [0.709, 1.144, 8.504], [7.538, 3.793, 10.836], [4.889, 4.062, 7.635], [10.285, 6.265, 10.807], [2.571, 5.163, 8.336], [4.986, 8.916, 6.108], [1.268, 6.569, 10.167], [1.534, 0.087, 9.423], [9.674, 8.714, 14.808], [0.806, 8.001, 5.615], [0.138, 6.085, 7.28], [6.625, 2.439, 6.485], [5.278, 0.347, 13.69], [6.126, 10.511, 11.202], [7.171, 1.862, 12.662], [9.588, 2.686, 11.983], [8.979, 5.823, 9.916], [2.571, 7.219, 10.924], [2.778, 10.134, 8.501], [0.477, 8.938, 11.583], [1.266, 2.675, 8.391], [3.678, 4.028, 8.702], [6.469, 0.862, 7.005], [3.672, 6.258, 11.603], [3.868, 0.519, 14.633], [8.21, 1.321, 10.31], [7.447, 4.266, 8.265], [7.717, 10.283, 6.949], [4.834, 8.659, 7.714], [3.55, 8.438, 5.421], [7.035, 0.308, 9.878], [1.484, 5.181, 7.111], [7.299, 7.582, 7.699], [1.482, 2.586, 12.331], [7.758, 9.435, 9.441], [7.708, 9.743, 13.23], [5.354, 0.035, 6.08], [1.918, 8.242, 12.023], [2.321, 7.546, 6.043], [4.935, 4.688, 20.498], [7.608, 1.551, 19.972], [3.293, 3.276, 25.627], [5.738, 6.771, 25.674], [7.438, -0.17, 22.024], [6.058, 5.019, 23.862], [7.175, -0.229, 24.142], [7.389, 6.707, 22.006], [3.337, 5.016, 23.666], [10.054, 5.216, 19.776], [2.039, 6.785, 22.004], [8.592, 8.518, 23.665], [7.176, 3.27, 24.148], [8.546, 6.771, 25.623], [3.292, -0.228, 25.617], [1.926, 6.768, 24.144], [5.733, -0.234, 25.667], [0.563, 3.42, 19.293], [4.558, -0.503, 21.346], [9.911, 6.812, 21.736], [8.71, 8.539, 21.48], [0.431, -0.167, 17.887], [8.54, -0.227, 25.619], [9.707, 3.35, 17.839], [0.753, 6.857, 20.15], [9.84, 5.019, 25.251], [10.028, 3.374, 21.562], [1.927, 3.27, 24.148], [4.591, 8.517, 25.246], [6.057, 1.521, 23.86], [0.812, 8.52, 23.864], [6.339, 3.29, 19.974], [5.736, 3.265, 18.125], [5.737, 3.266, 25.678], [-0.195, 1.585, 19.846], [8.585, 1.524, 23.666], [4.589, 5.017, 25.254], [1.923, -0.229, 24.146], [3.336, 1.527, 23.668], [8.844, 5.021, 21.545], [7.178, 6.768, 24.148], [3.314, 1.344, 21.497], [0.808, 5.018, 23.857], [9.893, -0.244, 21.493], [7.503, 5.07, 19.895], [9.918, 8.41, 19.776], [8.976, 1.623, 21.538], [8.544, 3.276, 25.624], [3.34, 8.516, 23.662], [0.806, 1.519, 23.857], [2.074, -0.249, 22.066], [4.48, 7.004, 21.31], [2.558, 3.227, 21.906], [2.088, 8.504, 19.914], [0.754, -0.285, 19.822], [5.61, 6.698, 18.399], [9.839, 8.518, 25.253], [3.285, 5.119, 21.54], [0.488, 6.767, 25.674], [0.482, -0.229, 25.675], [4.588, 1.519, 25.253], [5.03, 1.845, 20.57], [0.487, 3.267, 25.674], [7.445, 3.307, 21.956], [3.296, 6.77, 25.616], [3.216, 8.547, 21.583], [9.838, 1.52, 25.251], [6.142, 6.637, 20.276], [5.797, -0.024, 18.415], [6.207, -0.017, 20.332], [6.062, 8.518, 23.854], [8.586, 5.021, 23.665], [5.463, 8.642, 17.063], [7.065, 8.535, 20.151], [4.968, 7.925, 13.564], [8.822, 5.568, 17.814], [7.073, 8.412, 15.371], [8.202, 0.405, 15.586], [3.908, 1.537, 17.934], [1.058, 8.642, 16.338], [1.961, 6.54, 17.134], [3.069, 4.561, 14.272], [3.729, 5.079, 18.107], [2.118, 5.21, 19.946], [3.856, 1.936, 15.358], [4.417, 2.176, 11.684], [2.439, 0.934, 19.796], [0.662, 6.758, 17.886], [6.583, 2.759, 15.452], [2.08, 3.199, 18.056], [8.279, 6.445, 13.671], [8.752, 1.013, 17.873], [0.762, 2.142, 15.862]]}, "run_times": ["melt and quench of 2 cells with the learned potential PET-MAD, 64 runs (165 atoms): 2,137 to 5,387 s each on 4 vCPUs (AMD EPYC, Intel Xeon).", "r²SCAN relaxation, 121 runs (165 atoms): 129 to 1,321 s each on 16 vCPUs (AMD EPYC, Intel Xeon).", "HSE06 single point, 4 runs (165 atoms): 450 to 978 s each on 16 vCPUs (AMD EPYC, Intel Xeon)."]}